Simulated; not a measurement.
{"formula": "SiP2O7", "space_group": "P6_3/m", "property": "band gap", "method": {"name": "HSE06, without phonons or spin–orbit coupling, but for the values that name the coupling", "program": "dft"}, "notes": ["The remaining notes are on the crystal's structure and ground state.", "A real form can lie above another if it is made at high pressure or temperature. DFT can also misrank two forms, as r²SCAN puts rutile above anatase, and hcp Co above bcc."], "structure": {"cell": {"a": 4.718, "c": 12.032}, "sites": [["Si", "2b", 0, 0, 0], ["P", "4f", "1/3", "2/3", 0.12], ["O", "2c", "1/3", "2/3", 0.25], ["O", "12i", 0.0637, 0.3298, 0.086]], "relaxed_in": "r²SCAN", "starting_structure": "a measured one from the Crystallography Open Database"}, "values": {"band_gap_eV": 8.19, "gap_type": "direct", "valence_top_at": "Γ", "conduction_bottom_at": "Γ", "least_direct_gap_eV": 8.19, "band_gap_with_spin_orbit_eV": 8.18}, "ground_state": {"method": "r²SCAN", "program": "dft", "energy_above_hull_meV_per_atom": 6, "band_gap_eV": 6.99, "magnetic_order": "none"}, "notes_on_the_results": {"notes": ["The gap with spin–orbit coupling is HSE06's, less the 0.01 eV that the coupling takes from the gap in r²SCAN on this structure.", "The remaining notes are on the crystal's structure and ground state.", "The crystal's relaxation began in space group P6_3 with 20 atoms in the primitive cell, and ended within 0.03 Å of the higher symmetry of space group P6_3/m.", "The crystal lies 6 meV per atom above another structure of this formula, a measured one (COD 8103663) in space group P2_1/c."], "on_the_method": {"known_error": "In our tests on 19 crystals other than halides to which it gave over 6 eV, HSE06 missed the measured gap, mostly an edge of absorption, by 0.65 eV on average, and was usually too narrow."}}, "run_times": {"this_property": ["HSE06 single point with band energies (20 atoms, 32 k-points, bands at 1 k-point): 23 s on 16 vCPUs (AMD EPYC).", "r²SCAN+SOC single point with band energies (20 atoms, 50 k-points, with a search for the band edges): 62 s on 16 vCPUs (AMD EPYC).", "Together these used 23 vCPU-minutes.", "Of these, the runs added for a study of the band edges with spin–orbit coupling used 17 vCPU-minutes."]}}